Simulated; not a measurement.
{"property": "capture of carriers at a defect's level", "host": "wurtzite ZnO", "formula": "ZnO", "space_group": "P6_3mc", "defect": "Li on a site of Zn next to a vacancy of Zn", "symbol": "Li_Zn–v_Zn", "level": "(0/-1)", "method": "Every value is calculated by DFT, and not measured, in our plane-wave PAW DFT code. Each is under its method's name: the screened hybrid HSE06; DD-r²SCAN, which is r²SCAN with a share of 1/ε∞ = 0.229 of unscreened exact exchange; the middle-range hybrid HISS; or plain r²SCAN, whose gap is too narrow. The cell has 140 sites, on r²SCAN's lattice, with one mean-value k-point and smooth cutoffs centred on 510 eV (HSE06 and HISS) and 540 eV (DD-r²SCAN and r²SCAN). Each charge's start came from a search of many sites, shapes and spins in r²SCAN and HSE06, on an earlier build, or from further HSE06 relaxations that bettered it. HSE06 relaxed those starts. To find two states that a downhill path joins, one charge's structure is then given the other charge and relaxed. Each method relaxed both states at those spins, and followed each along the line through the minima, with closed shells kept unpolarised. Lower electronic states were searched for at both minima's structures, and not at the other points. The points take a looser SCF tolerance than the default, which moved a test's energy by under 0.2 meV. Where the carrier leaves its orbital on the defect, the difference of the two curves is extended as a straight line. Levels have Kumagai and Oba's correction (Phys. Rev. B 89, 195205), and count from that method's own band edges. The ions beyond the cell are added, as a second vibration that a point charge displaces, to the relaxation energies, Huang–Rhys factors, light, barriers and cross-sections. Cross-sections follow Alkauskas, Yan and Van de Walle (Phys. Rev. B 90, 075202), on each method's anharmonic curves. All take HSE06's electron–phonon coupling with the bands within 26 meV of the edge, uncorrected for the cell's charge, and a point charge's Sommerfeld factor at HSE06's harmonic mean mass. That analysis is by our own code. There is no spin–orbit coupling, dispersion term, vibrational entropy or narrowing of the gap by vibrations.", "lab_check": {"result": "This kind missed most of the marks that were set before it was compared with measurements. Only its levels passed. The figures are HSE06's, mostly for Si, Ge and GaN, and no gate oxide or silicon nitride was checked.", "levels": "Passed in HSE06 and DD-r²SCAN, and missed in the other two. 55 of 57 were found, and missed by 0.13 eV on average (10% of the gap), and by up to 0.67. DD-r²SCAN's missed by 0.13, HISS's by 0.18 and r²SCAN's by 0.28. Differences within a host missed by 0.14 eV, which is 90% of their mean size, though those over 0.2 eV had the right sign in 93% of pairs. The only three in oxides (Ga₂O₃ and ZnO) were all about 0.4 eV too shallow (34 to 71% of their depth). HSE06's gaps of GaN and AlN are 8% too narrow, and the other hybrids' 5 to 16% too wide. Oxides' gaps may be further off.", "relaxation_energies": "Missed. 20 were too large by 0.17 eV on average (53% of the measured mean), as an offset and not a factor, and the other hybrids' were larger still. In GaN about 0.07 eV of that comes from how the measured ones are defined. Changes within a host were good to 28%, and those over 0.1 eV had the right sign in 96% of pairs. Ten phonon energies were 37% too low, largely as they leave out the ions beyond the cell.", "light": "Missed. All 16 energies were too low, by 0.45 eV on average (17%; DD-r²SCAN's missed by 12% and HISS's by 11%) and by up to 1.3 in ZnO, though changes over 0.2 eV within a host all had the right sign. Ten widths in GaN were within 11% on average, but their order was unreliable.", "cross_sections": "Missed badly. 30 of 44 got a value. The 16 that release under three times their relaxation energy were off by a median factor of 10, and by up to 10⁵. The other 14 were off by a median factor of about 6,000, and by up to 10¹⁰ or more, nearly all too low, as were all 7 at attractive centres.", "barriers": "Missed. The cross-sections' own had a value for only 11, which missed by 0.02 eV on average, or as much as their size. Of the 16 classical barriers on the curves, 8 were under 0.1 eV, and the rest were 0.12 to 2.3 eV. So a high barrier or a small cross-section here doesn't show that the real capture is slow."}, "known_error": "A random sample, of 69 levels of 25 defects, was repeated in HSE06 in a cell about twice as large, at one k-point. In gaps over 2 eV the levels moved by 0.3% of the gap on average, the relaxation energies by 1.5% of their mean and the barriers by 5% of theirs. In narrower gaps those were 1.3%, 7% and 27%, the last mostly in a few cases. Cross-sections typically moved under twofold, but at worst by over 10⁵ (in Ge). By the later, fuller set of those repeats, about one in nine distances between the minima, and one in seven Huang–Rhys factors, moved by 10% or more. Searching 26 crossings in all coordinates changed their barriers by about 20% of their mean, and lowered 5 by over 0.1 eV. In a small cell, VASP's HSE06 repeated 172 sums of the two relaxation energies to 0.3% of their mean in the wider gaps, and to 0.5% in the narrower. In one more it ended in another electronic state, and was 55% higher. A barrier that rests on an extended curve is rough. Searching 61 defects again, with three times the random moves, found a lower state at 7 of their 183 stable charges (4%).", "definitions": "Q is the mass-weighted distance along the straight line from the higher charge's minimum (x = 0) to the lower's (x = 1). A charge's relaxation energy is its energy at the other's structure above its own minimum. Its phonon energy is from the cell's curvature along Q about that minimum, and its Huang–Rhys factor counts the phonons in its relaxation. A barrier on the curves is the least classical energy at which the two states meet, with the carrier at its band's edge. Tunnelling or a crossing off the line can make a real activation energy far lower, and a repulsive centre's field adds to it. Marcus's is (released − λ)²/4λ, for the mean relaxation energy λ, where the two are within twofold. A capture is inverted if it releases more than the final charge's relaxation energy. Light's energies are vertical ones, between the level and that band's edge. They're given where they lie in the gap and both charges keep the carrier on the defect, and don't show that it glows. A width is at half height, for a Gaussian. It takes one vibration along the line for all those in the cell, and so is narrower than they would give wherever soft and stiff ones both take part. A cross-section is for direct capture by many phonons alone, into one final structure, and is the coefficient over √(3kT/m), with the density-of-states mass. It leaves out capture through excited or hydrogen-like states, other vibrations, Auger capture and light, so a real one can be far larger. The carrier is taken to be in its band, though many oxides trap holes by themselves. A host's atom between the sites, with an empty site beside it, has sometimes just swung aside by about 1 Å, with its bonds whole. A small v is a vacancy.", "notes_with_values_in_HSE06_unless_they_name_another_method": ["Some of these results are doubtful; see the notes after them."], "band_gap_eV": {"HSE06": 2.54, "DD-r²SCAN": 3.35, "HISS": 3.46, "r²SCAN": 1.26}, "level_above_valence_band_eV": {"HSE06": 0.66, "DD-r²SCAN": 1.17, "HISS": 1.18}, "distance_between_the_minima_u½Å": {"HSE06": 2.5, "DD-r²SCAN": 2.6, "HISS": 2.68}, "longest_move_of_an_atom_Å": {"HSE06": 0.16, "DD-r²SCAN": 0.16, "HISS": 0.17}, "part_of_each_relaxation_energy_from_ions_beyond_the_cell_eV": 0.21, "states": [{"charge": 0, "net_spin_μB": 1, "structure_in_HSE06": "One Li lies on a 4-fold site of Zn, with 4 O at 1.92 to 2.00 Å. A 4-fold site of Zn is empty, 3.34 Å from the Li.", "relaxation_energy_eV": {"HSE06": 0.57, "DD-r²SCAN": 0.77, "HISS": 0.92}, "phonon_energy_meV": {"HSE06": 25, "DD-r²SCAN": 27, "HISS": 28}, "Huang_Rhys_factor": {"HSE06": 17.0, "DD-r²SCAN": 24.0, "HISS": 29.0}}, {"charge": -1, "net_spin_μB": 2, "structure_in_HSE06": "One Li lies on a 4-fold site of Zn, with 4 O at 1.92 to 1.99 Å. A 4-fold site of Zn is empty, 3.32 Å from the Li.", "relaxation_energy_eV": {"DD-r²SCAN": 0.96, "HISS": 1.08}, "phonon_energy_meV": {"HSE06": 31, "DD-r²SCAN": 33, "HISS": 34}, "Huang_Rhys_factor": {"HSE06": 20.0, "DD-r²SCAN": 26.0, "HISS": 28.0}}], "electron_capture": {"reaction": "Li_Zn–v_Zn(0) + e⁻ → Li_Zn–v_Zn(-1)", "centre": "neutral", "energy_released_eV": {"HSE06": 1.89, "DD-r²SCAN": 2.18, "HISS": 2.28}, "barrier_rests_on_an_extended_curve_in": "HSE06, DD-r²SCAN and HISS", "barrier_on_the_curves_eV": {"HSE06": "0.2 to 0.4, by whether the extension is straight or follows the carrier's eigenvalue, whose 0.2 is usually the nearer"}, "Marcus's_barrier_eV": {"HSE06": 0.58, "DD-r²SCAN": 0.5, "HISS": 0.41}, "emitted_light_eV": {"HSE06": 1.14, "DD-r²SCAN": 1.22, "HISS": 1.2}, "its_width_at_0_K_eV": {"DD-r²SCAN": 0.44, "HISS": 0.48}, "absorbed_light_that_frees_the_carrier_eV": {"HSE06": 2.46, "DD-r²SCAN": 2.95, "HISS": 3.2}, "direct_multiphonon_cross_section_at_300_K_cm²": {"DD-r²SCAN": 3.7e-21, "HISS": 1.8e-20}, "its_range_among_the_hybrids_in_decades": 0.7, "in_HSE06": {"coupling_eV_per_u½Å": 0.0026, "coupling_taken_at": "Li_Zn–v_Zn(-1)", "Sommerfeld_factor_at_300_K": 1.0}}, "hole_capture": {"reaction": "Li_Zn–v_Zn(-1) + h⁺ → Li_Zn–v_Zn(0)", "centre": "attractive", "energy_released_eV": {"HSE06": 0.66, "DD-r²SCAN": 1.17, "HISS": 1.18}, "barrier_rests_on_an_extended_curve_in": "HSE06, DD-r²SCAN and HISS", "barrier_on_the_curves_eV": {"HSE06": 0.01, "DD-r²SCAN": 0.05, "HISS": 0.02}, "Marcus's_barrier_eV": {"HSE06": 0.0, "DD-r²SCAN": 0.03, "HISS": 0.01}, "emitted_light_eV": {"HSE06": 0.09, "DD-r²SCAN": 0.4, "HISS": 0.26}, "absorbed_light_that_frees_the_carrier_eV": {"HSE06": 1.4, "DD-r²SCAN": 2.13, "HISS": 2.26}, "doubts_on_the_cross_section": "The coupling was taken at a minimum beyond the stretch over which the curves follow one orbital, so it may be another orbital's. A value over 2.5e-14 cm² passes what s-wave scattering allows at 300 K, so it only shows that the capture is very fast.", "direct_multiphonon_cross_section_at_300_K_cm²": {"HSE06": 9.6e-14, "DD-r²SCAN": 2.6e-14, "HISS": 5.1e-14}, "its_range_among_the_hybrids_in_decades": 0.6, "in_HSE06": {"coupling_eV_per_u½Å": 0.016, "coupling_taken_at": "Li_Zn–v_Zn(0)", "Sommerfeld_factor_at_300_K": 15.0, "coefficient_at_300_K_cm³_per_s": 8.6e-07, "cross_section_cm²": {"150 K": 1.9e-13, "450 K": 6.1e-14}, "its_activation_energy_near_300_K_eV": -0.03}}, "agreement_between_methods": {"the_level_lies": {"in the gap's lower half": "HSE06, DD-r²SCAN and HISS"}, "the_lower_barrier_on_the_curves_is": {"the hole's": "DD-r²SCAN and HISS"}, "the_electron's_capture_is": {"inverted": "HSE06, DD-r²SCAN and HISS"}, "the_hole's_capture_is": {"inverted": "HSE06, DD-r²SCAN and HISS"}, "range_of_λ_among_the_hybrids_as_percent_of_its_mean": 41}, "atoms_in_HSE06": {"orbital_that_takes_the_carrier": "By Löwdin's projections at x = 0.5 and one k-point, which can make like atoms differ, it has 71% on O6 (mostly p), and 3% on the half of the atoms that is furthest from the defect.", "bonds_and_near_distances_that_change_most_Å_from_0_to_-1": ["O6–Zn1 2.027 → 1.897", "O6–Zn3 2.013 → 1.887", "Zn2–O6 2.010 → 1.889", "O6–O7 3.628 → 3.542", "O5–O4 3.504 → 3.572", "Zn1–O8 1.983 → 2.047", "Zn2–O9 1.972 → 2.035", "O5–O6 3.629 → 3.570", "Zn3–O10 1.957 → 2.012"], "shortest_distances_between_a_vacancy's_neighbours_Å": ["O–O 3.42 → 3.44 (3.21 in the perfect crystal)", "O–O 3.47 → 3.53 (3.24 in the perfect crystal)", "O–O 3.50 → 3.57 (3.24 in the perfect crystal)", "O–O 3.63 → 3.54 (3.21 in the perfect crystal)", "O–O 3.63 → 3.57 (3.21 in the perfect crystal)", "O–O 3.68 → 3.68 (3.24 in the perfect crystal)"], "columns": "atom | place at x = 0, in Å from the defect's middle | move to x = 1, in Å | moments at x = 0 and 1, in μB | Bader charges likewise", "nearest_atoms": ["Li1 | -1.67 0.04 0.03 | 0.02 -0.01 0.02 | 0.01 0.01 | 0.89 0.89", "O1 | -1.59 1.83 -0.66 | 0.01 0.00 0.00 | 0.00 0.00 | -1.34 -1.34", "O2 | -1.58 -0.03 1.96 | 0.00 -0.01 0.01 | 0.00 0.00 | -1.34 -1.34", "O3 | -3.17 -0.98 -0.66 | 0.01 0.01 0.01 | 0.03 0.02 | -1.33 -1.33", "O4 | 3.30 -0.98 -0.65 | 0.06 -0.04 -0.06 | 0.01 0.02 | -1.27 -1.28", "O5 | -0.20 -1.08 -0.73 | -0.01 0.00 -0.01 | 0.87 0.87 | -0.77 -0.77", "O6 | 1.67 -0.04 2.20 | -0.01 0.01 -0.09 | -0.82 0.02 | -0.77 -1.29", "O7 | 1.67 2.08 -0.74 | 0.00 0.00 0.00 | 0.82 0.82 | -0.78 -0.78", "Zn1 | -0.07 -1.01 2.56 | 0.11 0.08 -0.04 | -0.02 0.00 | 1.31 1.30", "Zn2 | 3.38 -1.03 2.57 | -0.13 0.08 -0.05 | -0.02 0.00 | 1.32 1.31", "Zn3 | 1.67 1.94 2.60 | -0.01 -0.13 -0.03 | -0.02 0.00 | 1.32 1.30", "O8 | 0.06 -0.98 4.54 | -0.03 -0.01 0.03 | -0.03 0.00 | -1.29 -1.31", "O9 | 3.29 -0.98 4.54 | 0.02 -0.01 0.01 | -0.03 0.00 | -1.30 -1.31", "O10 | 1.67 1.83 4.56 | 0.00 0.03 0.03 | -0.03 0.00 | -1.29 -1.31"]}, "curves_in_HSE06": {"columns": "x | Q in u½Å | the cell's energy in eV above its own minimum, of Li_Zn–v_Zn(0) | of Li_Zn–v_Zn(-1). Brackets mark a point that the curve leaves out, as one charge's electrons are changing their state there or before it, and a dash one that wasn't obtained.", "points": ["-2.43 | -6.06 | 2.584 | (3.528)", "-1.75 | -4.38 | 1.387 | (2.260)", "-1.13 | -2.83 | 0.593 | (1.396)", "-0.55 | -1.38 | 0.143 | (0.871)", "0.00 | 0.00 | 0.000 | (0.533)", "0.25 | 0.62 | 0.029 | 0.346", "0.50 | 1.25 | 0.112 | 0.165", "0.75 | 1.87 | 0.233 | 0.043", "1.00 | 2.50 | 0.361 | 0.000", "1.45 | 3.63 | (0.624) | 0.156", "1.88 | 4.70 | – | 0.618", "2.31 | 5.76 | – | 1.419", "2.73 | 6.83 | – | 2.622"]}, "host_crystal": {"primitive_cell_Å": ["3.2354 0.0000 0.0000", "-1.6177 2.8020 0.0000", "0.0000 0.0000 5.2115"], "supercell_matrix": [[2, 4, -1], [1, -3, -1], [-4, -3, -1]], "nearest_image_Å": 12.4, "means_over_directions_in_r²SCAN": {"optical_permittivity": 4.36, "static_permittivity": 9.08, "mean_longitudinal_optical_phonon_meV": 70}, "masses_of_one_band_and_valley_in_HSE06": {"electron": {"density_of_states": 0.25, "harmonic_mean": 0.25}, "hole": {"density_of_states": 1.7, "harmonic_mean": 0.7}}}, "notes_on_the_results": {"notes_with_values_in_HSE06_unless_they_name_another_method": ["This Li_Zn–v_Zn(0) lies 0.56 eV above the lowest that was found at that charge, and so is metastable. The level between the two charges' lowest states is at 1.22 eV from the valence band's edge.", "Li_Zn–v_Zn(0) has opposed moments, and may be a broken-symmetry stand-in for its true spin state.", "Li_Zn–v_Zn(-1) is never the lowest charge (a negative U), by at least 0.07 eV: 0 and -2 are equal at 1.15 eV from the valence band's edge.", "In HSE06, DD-r²SCAN and HISS Li_Zn–v_Zn(-1) changes its electronic state on the way to the conduction band, probably as its remaining hole hops to the carrier's atom. Its curve is extended from before that change.", "In DD-r²SCAN the carrier changes its orbital on the defect between the minima. The curves keep to one orbital, so barriers beyond that change are less sure.", "In r²SCAN a carrier spread over the cell on relaxing, so there are no values."]}, "run_times": ["HSE06 relaxation and search for lower electronic states in our DFT code, 4 runs (139 atoms): 23 to 37 s each on one H100.", "HSE06 in our DFT code: both charges' relaxations, the points of both curves, and the searches for lower electronic states (139 atoms): 273 s on one H100.", "HSE06 relaxation of the perfect supercell, and band edges in the primitive cell, in our DFT code (140 atoms): 13 s on one H200.", "HSE06 electron–phonon couplings with the band edges in our DFT code (139 atoms): 139 s on one H100.", "DD-r²SCAN in our DFT code: both charges' relaxations, the points of both curves, and the searches for lower electronic states (139 atoms): 308 s on one H100.", "DD-r²SCAN relaxation of the perfect supercell, and band edges in the primitive cell, in our DFT code (140 atoms): 17 s on one H200.", "HISS in our DFT code: both charges' relaxations, the points of both curves, and the searches for lower electronic states (139 atoms): 328 s on one H100.", "HISS relaxation of the perfect supercell, and band edges in the primitive cell, in our DFT code (140 atoms): 26 s on one H200.", "r²SCAN in our DFT code: both charges' relaxations, the points of both curves, and the searches for lower electronic states (139 atoms): 874 s on 32 vCPUs (Intel Xeon 6975P-C).", "r²SCAN relaxation of the perfect supercell, and band edges in the primitive cell, in our DFT code (140 atoms): 12 s on 32 vCPUs (AMD EPYC)."]}